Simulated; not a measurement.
{"formula": "LaPd2Ga2", "space_group": "P4/nmm", "property": "vacancy", "of": {"defect": "Ga vacancy", "site": ["Ga", "2c", 0.25, 0.25, 0.8779], "charge": 0}, "method": {"name": "r²SCAN supercell, relaxed in a fixed cell", "program": "dft", "known_error": "In 25 pure metals the vacancy's energy was 0.3 eV from the measured one on average and up to 1.1 eV off; no alloy or metallic compound was checked, and of magnetic compounds only two oxides, whose O vacancies were 0.3 and 0.9 eV too high."}, "notes": ["It is in a supercell of 50 atoms that repeats every 9.9 Å.", "In the compound the chemical potential of Ga is at most its element's, and wherever it is lower, the vacancy costs less by as much.", "An element's sites are numbered in the order in which the structure lists them."], "caution": "The crystal's structure or ground state is in some doubt; see the notes after the results.", "values": {"formation_energy_with_its_atom_put_in_its_element_eV": 1.66, "the_same_with_no_atom_moved_eV": 2.12, "element_as": "α-Ga (space group Cmce)", "change_of_net_moment_muB": 0.0}, "structure": {"origin_choice": 2, "cell": {"a": 4.426, "c": 10.01}, "sites": [["La", "2c", 0.25, 0.25, 0.2508], ["Pd", "2a", 0.75, 0.25, 0], ["Pd", "2c", 0.25, 0.25, 0.6284], ["Ga", "2b", 0.75, 0.25, 0.5], ["Ga", "2c", 0.25, 0.25, 0.8779]], "relaxed_in": "r²SCAN", "starting_structure": "a calculated one from the Materials Project"}, "ground_state": {"method": "r²SCAN", "program": "dft", "energy_above_hull_meV_per_atom": 0, "magnetic_order": "none"}, "notes_on_the_results": {"notes": ["Of the sites that DFT relaxed, the cheapest is Ga2.", "Relaxing moves the nearest atoms: 5 Pd by between 0.82 Å inwards and 0.16 Å outwards. The distances that shorten by 0.4 Å or more, to under 3.6 Å, are 1 Pd–Pd from 4.43 to 2.94 Å, 2 Pd–Pd from 4.33 to 3.20 Å and 2 Ga–Ga from 3.97 to 3.41 Å.", "A learned potential (PET-OMat) gave DFT its first guesses. It also pushed the atoms around this vacancy to look for other minima, and the lowest that it reached in that way led DFT to the form that counts. Such a search can miss a still lower one. Also relaxed: Ga1, at the same energy (its largest move is Pd's 0.11 Å); Ga2 from its first guess, 0.17 eV higher (its largest move is Pd's 1.04 Å and its shortest new contact is Pd–Pd at 3.16 Å).", "The remaining notes are on the crystal's structure and ground state.", "Learned potentials relaxed some other structures of this formula and put them higher, and DFT didn't calculate them, so one may still be lower."]}, "run_times": {"this_property": ["The learned potential PET-OMat, relaxations of a supercell with a vacancy (49 atoms, 2 defect positions): 62 s on 16 vCPUs (AMD EPYC).", "r²SCAN relaxation in a fixed cell, 5 runs (3×3×3 k-mesh): from 61 s (49 atoms, 5 steps) to 1.9 min (49 atoms, 14 steps) on 16 vCPUs (AMD EPYC), summing to 7.4 min.", "r²SCAN single point, 13 runs (49 atoms): from 25 s (3×3×3 k-mesh) to 3.0 min (144 k-points) on 16 vCPUs (AMD EPYC), summing to 16 min.", "r²SCAN single point, 2 runs (10 atoms): 10 s (135 k-points) and 27 s (720 k-points) on 4 vCPUs (AMD EPYC).", "Together these used 6.5 vCPU-hours.", "Its runs, timed or not, include those on the perfect crystal, but not any shared ones behind its element's energy."]}}